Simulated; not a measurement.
{"formula": "Ti4O5", "space_group": "I4/m", "property": "thermal expansion", "method": {"name": "the quasi-harmonic approximation to first order (Grüneisen's relation), by finite displacements in r²SCAN+U", "program": "The DFT code for the forces and stresses, with our own scripts for the phonons and their sums", "known_error": "In our test of r²SCAN on 31 insulators without moments, mostly simple and all bonded in three dimensions, the mean coefficient near 300 K was typically 9% from the measured one, and nine in ten were within 20%, while the seven whose axes were compared, all uniaxial, were typically 1 × 10⁻⁶/K off along an axis and 4 at worst, which a crystal that expands more may exceed."}, "notes": ["The phonons are frozen waves at 4 special wavevectors, in supercells of up to 18 atoms, with the crystal pulled and pushed by up to 0.8%.", "The modes and the stiffness are kept as at 0 K, so above 300 K a real crystal's coefficient usually rises further than these do.", "The full quasi-harmonic approximation, which lets the crystal soften as it swells and here, as a simplification, takes each frequency as a straight line in the strain, tends to overshoot in insulators.", "In our test, a finer set of wavevectors typically moved the Grüneisen parameter of a group of modes by under 0.1, but by up to 0.4, and its mean frequency by up to 6%.", "The listed modes are at the volume of 0 K, and their Grüneisen parameters are for pressure from all sides. A single mode's is less sure than a group's, above all at a low frequency.", "Left out are defects, melting and other changes of phase, and any anharmonicity beyond the modes' shift with strain.", "The spins are held in their order of 0 K at every temperature, so the change of volume as that order is lost, as in Invar, is left out too, as is their heat capacity.", "Heat's excitation of an ion's low-lying d or f levels isn't calculated, so where such levels are unequally filled the axes can be far off.", "A mean coefficient is over the directions, and at one temperature unless a range is named. The bulk moduli are Reuss's bound. Those at 0 and 300 K are the static lattice's at those temperatures' volumes, so they have only the softening that comes from swelling. The modes are grouped by frequency, and their Grüneisen parameters are weighted by heat capacity. Those, the thermal pressures and any compliances are at the volume of 0 K with zero-point motion, and the mean coefficient is the thermal pressure over three times the modulus there.", "Wavevectors q are in the reciprocal axes of the conventional cell. After ≡ comes the shortest equivalent one.", "The remaining notes are on the crystal's structure and ground state.", "r²SCAN+U can choose the wrong magnetic order, or give one to a crystal that really has none.", "A U can give moments to a compound with one d electron that really has none, as it does the metal SrVO₃, and VO₂, whose ions really pair."], "caution": "The crystal's structure or ground state is in some doubt; see the notes after the results.", "structure": {"cell": {"a": 6.704, "c": 4.228}, "sites": [["Ti", "8h", 0.1054, 0.2852, 0], ["O", "2a", 0, 0, 0], ["O", "8h", 0.187, 0.59, 0]], "relaxed_in": "r²SCAN+U (U = 1.4 eV on Ti)", "starting_structure": "a calculated one from the Materials Project"}, "values": {"mean_linear_expansion_at_300_K_1e-6_per_K": 7.0, "expansion_by_axis_at_300_K_1e-6_per_K": {"a": 7.9, "b": 7.9, "c": 5.2}, "thermal_pressure_by_axis_at_300_K_MPa_per_K": {"a": 3.7, "b": 3.7, "c": 3.4}, "compliances_at_0_K_per_TPa": {"S11 + S12": 2.54, "S13": -0.48, "S33": 2.59}, "mean_linear_expansion_by_temperature_1e-6_per_K": {"100 K": 1.6, "200 K": 5.0, "300 K": 7.0, "400 K": 8.0, "500 K": 8.5, "700 K": 9.0, "1000 K": 9.2, "1300 K": 9.3}, "mean_linear_expansion_from_300_to_1000_K_1e-6_per_K": 8.7, "fully_quasi_harmonic_expansion_at_300_K_1e-6_per_K": 7.2, "mean_gruneisen_parameter_at_300_K": 1.2, "mean_frequency_by_third_of_the_modes_cm-1": {"lowest": 202, "middle": 369, "highest": 498}, "gruneisen_parameter_by_third_of_the_modes": {"lowest": 0.7, "middle": 1.3, "highest": 1.8}, "part_of_mean_expansion_by_third_of_the_modes_1e-6_per_K": {"lowest": 1.7, "middle": 2.5, "highest": 2.8}, "thermal_pressure_at_300_K_MPa_per_K": 3.6, "zero_point_swelling_percent_of_volume": 0.82, "volume_at_300_K_Å3_per_atom": 10.67, "density_at_300_K_g_per_cm3": 4.69, "static_bulk_modulus_GPa": 179, "bulk_modulus_at_0_K_GPa": 174, "bulk_modulus_at_300_K_GPa": 172, "heat_capacity_at_constant_pressure_at_300_K_J_per_K_mol_atoms": 19.5, "specific_heat_at_300_K_J_per_g_K": 0.647, "calculated_wavevectors": [{"at": "q = (1/2, 1/2, 0)", "percent_of_zone": 25.0, "modes_as_cm-1_and_gruneisen_parameter": [[105, -0.3], [139, -0.8], [139, 1.2], [177, -0.57], [187, 1.61], [204, 0.95], [225, -0.37], [228, 2.1], [239, 0.94], [244, 0.95], [309, -0.01], [313, 1.06], [314, 0.53], [402, 1.95], [407, 0.83], [420, 0.74], [436, 1.43], [446, 2.21], [451, 1.64], [453, 2.26], [455, 2.2], [480, 1.86], [484, 1.79], [487, 2.09], [512, 2.24], [552, 1.42], [597, 1.53]]}, {"at": "q = (0, 0, 1) ≡ (1, 0, 0)", "percent_of_zone": 25.0, "modes_as_cm-1_and_gruneisen_parameter": [[139, -0.5], [158, -0.4], [167, 2.2], [169, -0.2], [170, 0.84], [180, 0.42], [199, -0.62], [229, 0.57], [241, 0.92], [264, 0.93], [277, 1.14], [307, -0.08], [327, 1.61], [369, 2.87], [406, 0.98], [424, 1.32], [431, 2.38], [444, 1.47], [444, 1.89], [468, 2.13], [476, 0.62], [480, 2.0], [482, 2.09], [486, 1.86], [491, 1.83], [512, 2.21], [587, 1.59]]}, {"at": "q = (1/2, 0, 1/2)", "percent_of_zone": 25.0, "modes_as_cm-1_and_gruneisen_parameter": [[144, 0.0], [169, 2.3], [196, 1.38], [215, 0.99], [236, 0.32], [244, 1.57], [252, 0.67], [267, 1.4], [273, 1.06], [292, 2.39], [305, 1.51], [314, 0.82], [343, 1.03], [374, 1.9], [403, 1.95], [416, 0.89], [427, 0.87], [441, 2.16], [455, 1.6], [462, 1.22], [467, 1.96], [473, 1.81], [491, 1.66], [513, 1.94], [516, 1.7], [553, 1.16], [594, 1.51]]}, {"at": "q = (1/2, 0, 1/2)", "percent_of_zone": 25.0, "modes_as_cm-1_and_gruneisen_parameter": [[146, 0.0], [162, 2.2], [192, 2.1], [220, 0.75], [232, 0.09], [250, 1.17], [260, 1.09], [269, 0.77], [274, 0.91], [307, 1.53], [316, 0.9], [325, 0.55], [326, 1.15], [394, 1.53], [396, 1.65], [432, 1.16], [444, 1.45], [448, 1.95], [449, 2.21], [463, 1.46], [473, 1.63], [493, 2.22], [496, 1.74], [501, 1.46], [519, 1.62], [545, 1.07], [578, 1.67]]}]}, "ground_state": {"method": "r²SCAN+U", "program": "dft", "energy_above_hull_meV_per_atom": 10, "magnetic_order": "antiferromagnetic"}, "notes_on_the_results": {"notes": ["The wavevectors were chosen by the learned potential PET-OMat, which gives 7.0 × 10⁻⁶/K for the mean coefficient at 300 K, on a structure that the potential relaxed and DFT didn't. In our tests such a set typically missed a denser one's mean coefficient by 1%, and one time in ten by 4%, and an axis by three times as much.", "Modes with a negative Grüneisen parameter cancel 3% of what the rest adds to the mean coefficient.", "In DFT the crystal has no imaginary mode at the wavevectors that were calculated for these numbers, near the volume that zero-point motion gives it. It is stable throughout the zone in the learned potential PET-OMat, on a structure that the potential relaxed and DFT didn't.", "A wavevector is listed more than once where its magnetic state makes waves of that name unlike.", "A separate calculation of its harmonic spectrum, by frozen waves, found no imaginary mode at its own wavevectors.", "The remaining notes are on the crystal's structure and ground state.", "The lowest calculated mixture of competing phases rests on the fitted energy of Ti, with which that metal's compounds are usually off by 0.1 eV for each of its atoms, and seldom by over 0.3. Alloys and other metal-rich compounds of Ti are left out in r²SCAN+U, and one of them might lower the mixture.", "In its magnetic order, a distortion strains the crystal by up to 1.7% and shifts atoms by up to 0.03 Å, which is averaged out in the structure that is given."]}, "run_times": {"this_property": ["The learned potential PET-OMat, relaxation, and quasi-harmonic phonons in supercells (9-atom unit cell): 86 s on 4 vCPUs (Intel Xeon).", "r²SCAN+U single point, 230 runs (spin-polarised): from 17 s (9 atoms, 560 k-points) to 1.7 min (18 atoms, 320 k-points) on 16 vCPUs, summing to 4.3 h.", "Together these used 69 vCPU-hours."]}}